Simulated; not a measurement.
{"formula": "La3Cu3Sb4", "space_group": "I-43d", "property": "Seebeck coefficient against doping and temperature", "of": {"carriers": "electrons"}, "method": {"name": "Boltzmann equation at a constant relaxation time, on HSE06's bands with spin–orbit coupling, as our own script fitted them to its levels and r²SCAN's", "program": "The DFT code and BoltzTraP2 26.3.1", "known_error": "In our tests on 16 doped crystals with gaps under 1 eV in r²SCAN, it missed 66 measured coefficients by 20 μV/K in the median, and nine in ten by under 70."}, "notes": ["BoltzTraP2 interpolated the bands from 51 k-points that symmetry leaves distinct, and misses further points near the edges by about 2 meV.", "The undoped values hang on the gap, and the coefficient above all on the assumption that electrons and holes have the same relaxation time. At 300 K they hold only for a perfect crystal, since a real one's defects can outnumber so few carriers.", "Each mass is that of one parabolic band with as many electrons and the same conductivity or Seebeck coefficient. Those are of the electrons alone, and count the undoped crystal's own among them.", "While one sign of carrier conducts, the coefficient depends on how the relaxation time changes with energy, and not on its length. The second set of values has scattering in proportion to the density of states, which in doped crystals missed measurements by more, nearly always falling short, and sometimes had the wrong sign.", "The highest power factor is sought among the dopings of 10¹⁷ to 10²¹ per cm³ that give the coefficient the carriers' own sign, and leave the Fermi level within 0.5 eV of the gap.", "Doping only moves the Fermi level in the static crystal's bands, which is crude at 10²¹ per cm³. Phonon drag and polarons are left out, and whether the crystal can be so doped or so heated isn't calculated."], "caution": "Some of these results are doubtful; see the notes after them.", "structure": {"cell": {"a": 9.888}, "sites": [["La", "12a", 0.375, 0, 0.25], ["Cu", "12b", 0.875, 0, 0.25], ["Sb", "16c", 0.0779, 0.0779, 0.0779]], "relaxed_in": "r²SCAN", "starting_structure": "a calculated one from the Materials Project"}, "values": {"net_doping_per_cm3": [1e+18, 1e+19, 1e+20, 1e+21], "seebeck_coefficient_microvolt_per_K": {"300 K": [-368, -182, -56, null], "600 K": [-281, -264, -107, null], "900 K": [-134, -221, -152, null]}, "seebeck_coefficient_with_scattering_by_density_of_states_microvolt_per_K": {"300 K": [-313, -134, -23, null], "600 K": [-338, -208, -51, null], "900 K": [-240, -219, -81, null]}, "conductivity_over_relaxation_time_1e18_per_ohm_m_s": {"300 K": [0.11, 1.1, 9.0, null], "600 K": [0.19, 0.99, 8.4, null], "900 K": [0.88, 1.3, 7.5, null]}, "undoped_seebeck_coefficient_microvolt_per_K": {"300 K": -262, "600 K": -165, "900 K": -117}, "undoped_seebeck_coefficient_with_scattering_by_density_of_states_microvolt_per_K": {"300 K": -642, "600 K": -348, "900 K": -241}, "undoped_conductivity_over_relaxation_time_1e18_per_ohm_m_s": {"300 K": 0.0012, "600 K": 0.14, "900 K": 0.86}, "undoped_carriers_of_each_sign_per_cm3": {"300 K": 7100000000000000.0, "600 K": 1e+18, "900 K": 7.2e+18}, "fermi_level_above_the_conduction_band_bottom_eV": {"300 K": [-0.04, 0.03, 0.18, null], "600 K": [-0.12, -0.02, 0.16, null], "900 K": [-0.12, -0.07, 0.13, null]}, "conductivity_mass_in_electron_masses": {"300 K": [0.25, 0.26, 0.31, null], "600 K": [0.28, 0.29, 0.34, null], "900 K": [0.33, 0.33, 0.38, null]}, "seebeck_mass_in_electron_masses": {"300 K": [0.38, 0.38, 0.41, null], "600 K": [0.39, 0.39, 0.42, null], "900 K": [0.42, 0.42, 0.45, null]}, "highest_power_factor_over_relaxation_time_1e10_W_per_m_K2_s": {"300 K": 3.8, "600 K": 10, "900 K": 18}, "doping_at_that_power_factor_per_cm3": {"300 K": 2e+19, "600 K": 6e+19, "900 K": 1e+20}, "seebeck_coefficient_at_that_power_factor_microvolt_per_K": {"300 K": -139, "600 K": -140, "900 K": -132}, "gap_of_these_bands_eV": 0.4}, "ground_state": {"method": "r²SCAN", "program": "dft", "energy_above_hull_meV_per_atom": 0, "magnetic_order": "none"}, "notes_on_the_results": {"notes": ["The bands are r²SCAN's, corrected by a fit to HSE06's own levels at 33 k-points. Near the edges the fit misses a point that is left out of it by about 7 meV, on average.", "The bands have a gap of 0.40 eV, against a gap of 0.32 eV in r²SCAN with spin–orbit coupling. HSE06 was made self-consistent on a thin k-mesh, which can widen a narrow gap by about 0.05 eV. HSE06 places f bands only roughly, so these results would be unreliable if the narrow f bands of La lay near a band edge, which this calculation doesn't tell.", "Within 0.3 eV of their bottom, the conduction bands have minima at Γ (one valley, shared by 2 bands).", "The undoped crystal's own electrons and holes change the coefficient by 10 μV/K or more up to 10¹⁸ per cm³ at 600 K and up to 10¹⁹ at 900 K, and the second set's often at heavier doping and lower temperature too. Those values hang on the gap, and on giving electrons and holes the same relaxation time.", "A null Seebeck coefficient at one doping is where the Fermi level would lie over 0.5 eV beyond the gap, which wasn't calculated.", "The remaining notes are on the crystal's structure and ground state.", "The ground state's band edges weren't searched for again with spin–orbit coupling, so its gap with that may be too wide.", "In r²SCAN, a gap as narrow as this crystal's is often half the real one, or less."]}, "run_times": {"this_property": ["r²SCAN+SOC single point with band energies, 5 runs (20 atoms, 4×4×4 k-mesh): from 44 s (bands at 3 k-points) to 2.2 min (bands at 41 k-points) on 16 vCPUs (AMD EPYC), summing to 5.7 min.", "Gaussian-process model of a hybrid's correction to the bands, 3 runs: 1 to 2 s each on 4 vCPUs (Intel Xeon), summing to 4 s.", "HSE06+SOC single point with band energies, 5 runs (20 atoms, 2×2×2 k-mesh, bands at 6 k-points, light settings): 2.4 to 3.4 min each on 32 vCPUs (AMD EPYC), summing to 15 min.", "BoltzTraP2, band interpolation and Boltzmann transport (20 atoms, 22 bands, 51 irreducible k-points): 4 s on 4 vCPUs (Intel Xeon).", "BoltzTraP2, band interpolation and search for valleys (20 atoms, 22 bands, 51 irreducible k-points): 2 s on 4 vCPUs (Intel Xeon).", "Together these used 9.4 vCPU-hours."]}}